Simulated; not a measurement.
{"formula": "C20H22MnN12O4", "space_group": "P-1", "property": "magnetic ground state among collinear orders", "method": {"name": "r²SCAN+rVV10", "program": "dft", "known_error": "On insulators without a U in our tests, it told rightly whether a magnet has a net moment or is an antiferromagnet in 124 of 135, missed measured ordered moments by 0.4 μB on average, and gave an order to 9 of 22 that really have none. Its competing phases and elements may have used any of our builds. Put on one zero, their energies agreed within 0.13 meV per atom in nine of ten, but about one magnetic run in fifty ended in another state."}, "notes": ["The moments are spins alone, and a site's is that within a sphere whose radius is about 0.4 of its atom's shortest bond.", "Without a U, the gap in r²SCAN+rVV10 of a compound with moments on an open d shell can be several times too narrow."], "caution": "Some of these results are doubtful; see the notes after them.", "structure": {"cell": {"a": 8.28, "b": 7.986, "c": 8.574, "alpha": 83.49, "beta": 76.9, "gamma": 92.65}, "sites": [["Mn", "1a", 0, 0, 0], ["C", "2i", 0.0056, 0.51, 0.7715], ["C", "2i", 0.0635, 0.3826, 0.8579], ["C", "2i", 0.1989, 0.6806, 0.1084], ["C", "2i", 0.1998, 0.3449, 0.4367], ["C", "2i", 0.2692, 0.4428, 0.2898], ["C", "2i", 0.3014, 0.2603, 0.5215], ["C", "2i", 0.441, 0.4555, 0.2285], ["C", "2i", 0.4236, 0.8216, 0.4472], ["C", "2i", 0.473, 0.2696, 0.461], ["C", "2i", 0.4585, 0.6319, 0.6868], ["O", "2i", 0.037, 0.9591, 0.7496], ["O", "2i", 0.2607, 0.0921, 0.9706], ["N", "2i", 0.0644, 0.7368, 0.0688], ["N", "2i", 0.1626, 0.5309, 0.2067], ["N", "2i", 0.2171, 0.9295, 0.3773], ["N", "2i", 0.2604, 0.8377, 0.4994], ["N", "2i", 0.3472, 0.9678, 0.2573], ["N", "2i", 0.4794, 0.9015, 0.2966], ["H", "2i", 0.0414, -0.0013, 0.3148], ["H", "2i", 0.0656, 0.6249, 0.6998], ["H", "2i", 0.0668, 0.3355, 0.4866], ["H", "2i", 0.1218, 0.9039, 0.6776], ["H", "2i", 0.1875, 0.3667, 0.8737], ["H", "2i", 0.2455, 0.1846, 0.6354], ["H", "2i", 0.321, 0.7455, 0.0752], ["H", "2i", 0.3063, 0.0601, 0.0656], ["H", "2i", 0.3499, 0.0885, 0.8722], ["H", "2i", 0.3256, 0.6243, 0.7361], ["H", "2i", 0.4965, 0.5342, 0.1158]], "relaxed_in": "r²SCAN+rVV10", "starting_structure": "a measured one from the Crystallography Open Database"}, "values": {"magnetic_order": "ferromagnetic", "kind_of_order_is_decided_in_this_method": false, "net_moment_μB_per_formula_unit": 5.0, "magnetisation_T": 0.11, "site_moments_μB": {"Mn": 4.24}}, "ground_state": {"method": "r²SCAN+rVV10", "program": "dft", "energy_above_hull_meV_per_atom": 212}, "notes_on_the_results": {"notes": ["Its volume ends 8% smaller than in the measured structure from which it began. The calculation leaves out thermal and zero-point expansion.", "The magnetic order is undecided, since the lowest states are too close to rank with confidence. One of them has opposed spins and no net moment, and the values are for another. The spins lie 8.0 Å or more apart and hardly couple, so they would be paramagnetic at all but the lowest temperatures.", "This is the lowest state found from 12 collinear starts. With the full k-points, and relaxed only where that promised a gain, the best other state, in which the share of Mn–Mn pairs that are opposed is none at 7.99 Å, all at 8.28 Å and all at 8.57 Å, lies within 0.1 meV per Mn of it.", "Holding a net 1 μB per Mn in place of 5 costs 2.0 eV with no atom moved, so that wasn't relaxed. Holding a net 3 μB per Mn in place of 5 costs 1.7 eV with no atom moved, so that wasn't relaxed."]}}